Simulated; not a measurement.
{"formula": "Sr3PdGa10O20", "space_group": "C2/m", "property": "band gap", "method": {"name": "HSE06, without phonons or spin–orbit coupling, but for the values that name the coupling", "program": "dft", "known_error": "We have no test on such crystals, and in our tests on nine compounds of Pd, Pt or Ir without moments, none an oxide, fluoride or chloride, HSE06 missed the measured gap by 0.3 eV on average, either way."}, "notes": ["If this gap lies between the filled and the empty d levels of Pd, excitations within that shell can absorb light far below it.", "Coordinates of k are in the reciprocal axes of the conventional cell."], "structure": {"cell": {"a": 15.509, "b": 11.621, "c": 5.153, "beta": 108.75}, "sites": [["Sr", "2a", 0, 0, 0], ["Sr", "4i", 0.2749, 0, 0.291], ["Pd", "2b", 0, 0.5, 0], ["Ga", "4h", 0, 0.3672, 0.5], ["Ga", "8j", 0.1385, 0.2838, 0.168], ["Ga", "8j", 0.1424, 0.1361, 0.6549], ["O", "4i", 0.0943, 0, 0.4948], ["O", "4i", 0.4326, 0, 0.6019], ["O", "8j", 0.0752, 0.382, 0.8876], ["O", "8j", 0.0802, 0.2528, 0.4248], ["O", "8j", 0.1408, 0.1407, 0.011], ["O", "8j", 0.2407, 0.3632, 0.3493]], "relaxed_in": "r²SCAN", "starting_structure": "a guess, made by putting other elements into another crystal's structure, and relaxing or resizing it with learned potentials"}, "values": {"band_gap_eV": 3.83, "gap_type": "indirect", "valence_top_at": "zone-boundary point k = (1, 0, −0.5)", "conduction_bottom_at": "zone-boundary point k = (0.5, 0.5, 0)", "least_direct_gap_eV": 3.86, "least_direct_gap_at": "zone-boundary point k = (0.5, 0.5, −0.5)", "band_gap_with_spin_orbit_eV": 3.83}, "ground_state": {"method": "r²SCAN", "program": "dft", "energy_above_hull_meV_per_atom": 0, "band_gap_eV": 2.45, "magnetic_order": "none"}, "notes_on_the_results": {"notes": ["Spin–orbit coupling doesn't change the gap in r²SCAN on this structure, and so is taken not to change HSE06's."]}, "run_times": {"this_property": ["HSE06 single point with band energies (34 atoms, 24 k-points, bands at 1 k-point): 33 s on 16 vCPUs (AMD EPYC).", "r²SCAN+SOC single point with band energies (34 atoms, 24 k-points, with a search for the band edges over many further k-points): 34 s on 16 vCPUs (AMD EPYC).", "Together these used 18 vCPU-minutes.", "Of these, the runs added for a study of the band edges with spin–orbit coupling (methods run: r²SCAN+SOC) used 9.1 vCPU-minutes.", "A calculation may also rest on runs that weren't added for it."]}}